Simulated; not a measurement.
{"formula": "Gd2B5", "space_group": "P2_1/c", "property": "magnetic moments under pressure", "method": {"name": "r²SCAN, from cells of slightly less and more volume with the shape and atoms relaxed, at 0 K", "program": "dft", "known_error": "In our tests of r²SCAN on three strongly magnetic metals, the net moment's fall with pressure was within 12% of the measured one in two of them, but three times too small in YFe₂, and in 29 crystals whose d ln m/d ln V was 1 or more, another meta-GGA found no magnetic order in half, and typically differed by a factor of two in the rest."}, "notes": ["The remaining notes are on the crystal's structure and ground state.", "r²SCAN can choose the wrong magnetic order in a metal."], "structure": {"cell": {"a": 7.126, "b": 7.163, "c": 7.178, "beta": 102.23}, "sites": [["Gd", "4e", 0.2317, 0.191, 0.1301], ["Gd", "4e", 0.2399, 0.6844, 0.2569], ["B", "4e", 0.0775, 0.5069, 0.9298], ["B", "4e", 0.3157, 0.5016, 0.9623], ["B", "4e", 0.4971, 0.1728, 0.4603], ["B", "4e", 0.4972, 0.5386, 0.8266], ["B", "4e", 0.4996, 0.5901, 0.5902]], "relaxed_in": "r²SCAN", "starting_structure": "a measured one from the Crystallography Open Database"}, "values": {"log_moment_slope_with_log_volume": 0.02, "hydrostatic_bulk_modulus_GPa": 126}, "ground_state": {"method": "r²SCAN", "program": "dft", "energy_above_hull_meV_per_atom": 0, "magnetic_order": "antiferromagnetic"}, "notes_on_the_results": {"notes": ["With 2% less and more volume (steps of 0.02 in ln V), and the shape and atoms relaxed, in the same magnetic order, the pressure changes by +2.61 and −2.42 GPa, which is a bulk modulus of 126 GPa. Each 1% of volume changes a by 0.34%, b by 0.30% and c by 0.32%, and the angles too.", "The integral of the spin density's size, which is 2.12 μB per atom, changes by −0.05% when squeezed and by +0.04% when stretched, so d ln m/d ln V is 0.02."]}, "run_times": {"this_property": ["r²SCAN relaxation in a fixed cell, 7 runs (28 atoms, 240 k-points, spin-polarised): from 2.4 min (2 steps) to 4.2 min (4 steps) on 16 vCPUs (AMD EPYC), summing to 23 min."]}}